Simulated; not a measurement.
{"property": "migration barrier, by several methods", "host": "Al2O3", "host_structure": "corundum", "defect": "interstitial Ag", "charge": 1, "unpaired_electrons": 0, "definition": "The highest point of the lowest path that was found on which the guest can travel without end in at least one direction, counted from the defect's lowest form (a form is a relaxed local minimum), at a fixed charge and spin. As for diffusion in equilibrium, the path needn't pass through that form, though a guest that starts there has to get out of it first. The guest may take a host atom's site while that atom stays beside it (within 3.3 Å for the lowest form, unless the path has a lower one, and about 4.7 Å on the way, or 0.3 Å more in the larger cell). It leaves out the energy to form the defect, and any trapping at others. That path is r²SCAN's, for travel within the (0 0 1) plane. A rough first look in r²SCAN tried the charges +2, +1 and 0. This one was taken as the lowest of those over part of the gap. It needn't be the stable one at a given Fermi level.", "in_every_method": "The structures are r²SCAN's, in fixed supercells on the host's r²SCAN lattice, and the other methods' values are at those. A method shares the doubts of those that it builds on. There is no zero-point, thermal or spin–orbit term, and the two functionals have no added dispersion term. The values are for supercells with no spin polarisation, and a state with opposite moments on two parts of the defect can be lower. A charged cell has a uniform background, and no correction, which would nearly cancel in a barrier.", "check_against_measurements": "The only measured barriers of interstitials in oxides were of H, Li and He in TiO₂, SnO₂ and In₂O₃. The methods agreed far better with each other than with those. The search can miss a lower form or path, which no later method would mend, and a measured barrier can include trapping or be along a harder direction.", "methods": [{"method": "r²SCAN", "program": "dft", "how": "Plane-wave PAW DFT, on the host's r²SCAN lattice, with the supercell fixed and all atoms free. Forms were relaxed from many starts and joined by climbing-image elastic bands, in r²SCAN at 420 eV, in 80 sites with one mean-value k-point. The search then went on from its low forms and hops in 270 sites with the Γ point. In all it took 139 relaxations and 118 bands in r²SCAN. r²SCAN's barrier is from single points on the deciding structures, at 520 eV with one mean-value k-point. Those runs were made earlier, and aren't among the times below.", "known_error": "It missed 5 measured barriers in oxides by 0.42 eV on average (at worst 1.16 too low).", "barrier_eV": 1.48}, {"method": "HSE06", "program": "dft", "how": "r²SCAN's value, plus the change from r²SCAN to HSE06 in self-consistent single points, in 80 sites at 520 eV with one mean-value k-point.", "known_error": "It missed 5 measured barriers in oxides by 0.44 eV on average (at worst 1.17 too low).", "barrier_eV": 1.54}, {"method": "RPA+ on r²SCAN's orbitals", "program": "dft", "how": "r²SCAN's value, plus the change from r²SCAN to exact exchange with random-phase correlation and a local short-range correction, evaluated once on r²SCAN's orbitals. That is for the whole cell of 80 sites at 500 eV, without the cores' correlation, at the one k-point (½, ½, 0).", "known_error": "It missed 5 measured barriers in oxides by 0.47 eV on average (at worst 1.16 too low). Another k-point moved its change by up to 0.24 eV in a test with a small gap, and by 0.03 or less in four others.", "barrier_eV": 1.51, "each_run_with_its_scf": ["5.8 minutes on 32 vCPUs, with 14 GiB", "4.8 minutes on 32 vCPUs, with 14 GiB"]}, {"method": "RPA+ on HSE06's orbitals", "program": "dft", "how": "HSE06's value, plus the change from HSE06 to exact exchange with random-phase correlation and a local short-range correction, evaluated once on HSE06's orbitals. That is for the whole cell of 80 sites at 500 eV, without the cores' correlation, at the one k-point (½, ½, 0).", "known_error": "It missed 5 measured barriers in oxides by 0.47 eV on average (at worst 1.16 too low). Other k-points moved its change by up to 0.05 eV in five hops in Si and Ge.", "barrier_eV": 1.51, "each_run_with_its_scf": ["7.4 minutes on 32 vCPUs, with 20 GiB", "8.0 minutes on 32 vCPUs, with 20 GiB"]}, {"method": "CCSD(T) embedded in RPA+", "program": "dft", "how": "The value in RPA+ on HSE06's orbitals, plus the change when coupled cluster with singles, doubles and perturbative triples replaces it for a region around the defect, in the same cell and at the same k-point. It keeps about 8 to 11 virtual natural orbitals for each occupied one, with an MP2 correction for more. The rest of the crystal stays in RPA+.", "known_error": "It missed 5 measured barriers in oxides by 0.46 eV on average (at worst 1.13 too low). A larger region or more virtual orbitals moved it by up to 0.03 eV in five simple closed-shell hops.", "why_null": "It wasn't run, since a region of whole shells, with all the nearest neighbours of the atoms that change, would have over about 48 occupied orbitals, the limit that was set for these machines' memory.", "barrier_eV": null}], "structures": {"about": "r²SCAN's places in the smaller cell, in Å, of the atoms near the change, at the minimum and then at the saddle, where like atoms are paired by nearness. The saddle needn't lie beside the minimum, so the arrows needn't show a single hop, and an atom's periodic image may be nearer to the guest than the place that is shown.", "unit_cell_ang": [[4.759, 0.0, 0.0], [-2.379, 4.121, 0.0], [0.0, 0.0, 12.995]], "supercell_ang": [[4.759, 8.242, 0.0], [-4.759, 8.242, 0.0], [0.0, -5.495, 8.663]], "atoms": ["Ag 0.00 0.00 0.00 → 0.31 -0.41 1.31", "Al -2.45 1.39 -0.79 → -0.07 0.17 -0.86", "Al 2.36 -1.34 1.63 → 2.54 -1.39 2.58", "O 3.23 -2.74 2.47 → 3.27 -2.93 2.44", "O 3.06 0.13 2.53 → 3.06 0.24 2.45", "O 0.65 -1.46 2.44 → 0.85 -1.50 2.93", "O -1.12 1.73 0.36 → -0.83 1.52 0.23", "O 0.65 1.40 -1.99 → 0.58 1.39 -2.03", "O 2.01 -0.10 0.32 → 1.69 0.22 -0.08", "O -1.75 0.12 -1.93 → -1.55 0.01 -1.93", "O -3.18 0.06 0.28 → -3.16 -0.10 0.30", "O 0.71 -1.29 -1.99 → 0.66 -1.18 -1.91", "O -1.76 2.76 -1.87 → -1.77 2.89 -1.87", "O -3.99 1.36 -1.86 → -4.10 1.29 -1.87", "O -3.34 2.73 0.26 → -3.38 2.78 0.30", "O 1.56 -2.59 0.29 → 1.47 -2.62 0.25", "O 3.84 -1.44 0.28 → 3.78 -1.34 0.30", "O -1.23 -1.62 0.32 → -1.11 -1.53 0.21", "O 3.96 -1.25 4.64 → 3.74 -1.31 4.37", "O 0.81 1.38 2.41 → 0.83 1.45 2.56", "Al -2.47 1.37 -3.10 → -2.48 1.41 -2.73", "Al -2.48 1.41 1.53 → -2.46 1.40 1.12", "Al -0.07 0.00 3.30 → -0.11 0.06 3.59", "O -1.75 0.09 2.51 → -1.74 0.08 2.53", "Al -0.06 0.03 -3.04 → -0.08 0.03 -3.32", "Al -0.08 -2.74 1.13 → -0.11 -2.89 1.05", "Al -0.02 2.77 -1.06 → -0.12 2.82 -1.04", "Al 2.25 -1.32 -1.04 → 2.32 -1.32 -0.89", "Al 4.68 0.02 3.35 → 4.73 0.04 3.31", "O 1.59 -2.81 4.58 → 1.60 -2.90 4.67", "Al 4.67 -2.76 1.13 → 4.64 -2.72 1.08", "Al 2.33 1.41 1.13 → 2.37 1.44 1.07", "Al -2.44 -1.42 -1.05 → -2.46 -1.37 -1.05", "Al -4.90 2.81 -1.04 → -4.84 2.75 -1.04", "O 5.41 -1.45 2.45 → 5.38 -1.47 2.45", "O 1.36 0.03 4.62 → 1.39 0.09 4.73", "Al -2.46 4.24 -0.53 → -2.49 4.17 -0.52", "Al 4.66 -2.72 3.77 → 4.72 -2.82 3.77", "Al -4.93 -0.03 -0.51 → -4.83 0.00 -0.53", "Al 2.29 -4.07 3.34 → 2.29 -4.20 3.32", "Al 2.30 -1.35 5.45 → 2.27 -1.37 5.53", "Al -2.47 -1.43 1.65 → -2.50 -1.39 1.60", "O 1.34 2.75 0.29 → 1.35 2.79 0.31", "Al 2.32 1.36 3.78 → 2.29 1.46 3.81", "O -1.53 -2.76 2.48 → -1.47 -2.70 2.45", "Al -0.08 -2.74 3.78 → -0.08 -2.75 3.86", "Al -0.12 2.79 1.62 → -0.06 2.79 1.63", "O 0.67 -4.00 2.43 → 0.65 -4.01 2.45", "O -5.51 1.53 0.29 → -5.51 1.50 0.30", "Al 2.29 1.42 -2.71 → 2.32 1.37 -2.70", "O -4.10 -1.21 -1.87 → -4.10 -1.23 -1.85", "O -3.90 4.13 -1.86 → -3.98 4.13 -1.92", "O -0.83 4.06 0.27 → -0.83 4.02 0.29"]}, "run_times": ["r²SCAN single point, in the DFT code, 2 runs (81 atoms): 7 to 9 s each on 16 vCPUs (Intel Xeon).", "HSE06 single point, in the DFT code, 2 runs (81 atoms): 22 to 34 s each on 16 vCPUs (Intel Xeon).", "RPA+ single point on r²SCAN's orbitals, in the DFT code, 2 runs (81 atoms): 286 to 349 s each on 32 vCPUs (AMD EPYC).", "RPA+ single point on HSE06's orbitals, in the DFT code, 2 runs (81 atoms): 446 to 480 s each on 32 vCPUs (AMD EPYC)."]}